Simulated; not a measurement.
{"formula": "GaSe", "space_group": "P6_3mc", "property": "Seebeck coefficient against doping and temperature", "of": {"carriers": "holes"}, "method": {"name": "Boltzmann equation at a constant relaxation time, on r²SCAN's bands with spin–orbit coupling and without rVV10", "program": "The DFT code and BoltzTraP2 26.3.1", "known_error": "In our only tests with gaps over 1 eV in r²SCAN, on three oxides and TiCoSb, whose gaps reach 2.2 eV, it fell short of all 14 measured coefficients, typically by a third. Our checks add no k-points between the lines that a note describes, so a value can occasionally be off by several times what they show, above all where many bands cross near an edge, as in a supercell."}, "notes": ["Each mass is that of one parabolic band with as many holes and the same conductivity or Seebeck coefficient.", "The values without an axis are for grains of all orientations side by side.", "While one sign of carrier conducts, the coefficient depends on how the relaxation time changes with energy, and not on its length. The second set of values has scattering in proportion to the density of states, which in doped crystals missed measurements by more, nearly always falling short, and sometimes had the wrong sign.", "The highest power factor is sought among the dopings of 10¹⁷ to 10²¹ per cm³ that give the coefficient the carriers' own sign, and leave the Fermi level within 0.5 eV of the gap.", "Doping only moves the Fermi level in the static crystal's bands, which is crude at 10²¹ per cm³. Phonon drag and polarons are left out, and whether the crystal can be so doped or so heated isn't calculated.", "The remaining notes are on the crystal's structure and ground state.", "The gap in r²SCAN+rVV10 is typically 20 to 30% too narrow, by our tests."], "values": {"net_doping_per_cm3": [1e+18, 1e+19, 1e+20, 1e+21], "seebeck_coefficient_microvolt_per_K": {"300 K": [434, 241, null, 21], "600 K": [522, 326, null, 37], "900 K": [576, 378, 190, 55]}, "seebeck_coefficient_with_scattering_by_density_of_states_microvolt_per_K": {"300 K": [384, 194, null, 9], "600 K": [472, 277, null, 14], "900 K": [524, 327, 142, 21]}, "seebeck_coefficient_by_axis_microvolt_per_K": {"a": {"300 K": [446, 254, 99, 28], "600 K": [548, 351, 171, 55], "900 K": [606, 410, 221, 79]}, "c": {"300 K": [431, 239, null, 18], "600 K": [516, 320, null, null], "900 K": [null, null, null, null]}}, "conductivity_over_relaxation_time_1e18_per_ohm_m_s": {"300 K": [0.075, 0.73, 6.5, 42], "600 K": [0.065, 0.65, null, 41], "900 K": [null, null, null, null]}, "conductivity_over_relaxation_time_by_axis_1e18_per_ohm_m_s": {"a": {"300 K": [0.019, 0.19, 1.9, 21], "600 K": [0.019, 0.19, 2.0, 21], "900 K": [0.02, 0.2, 2.0, 21]}, "c": {"300 K": [0.19, 1.8, 16, 84], "600 K": [0.16, 1.6, null, null], "900 K": [null, null, null, null]}}, "undoped_seebeck_coefficient_microvolt_per_K": {"900 K": null}, "undoped_seebeck_coefficient_with_scattering_by_density_of_states_microvolt_per_K": {"900 K": null}, "undoped_seebeck_coefficient_by_axis_microvolt_per_K": {"a": {"900 K": -664}, "c": {"900 K": null}}, "undoped_conductivity_over_relaxation_time_1e18_per_ohm_m_s": {"900 K": 0.001}, "undoped_conductivity_over_relaxation_time_by_axis_1e18_per_ohm_m_s": {"a": {"900 K": 0.0008}, "c": {"900 K": null}}, "undoped_carriers_of_each_sign_per_cm3": {"900 K": 8400000000000000.0}, "fermi_level_below_the_valence_band_top_eV": {"300 K": [-0.07, 0.0, 0.11, 0.46], "600 K": [-0.19, -0.07, 0.09, 0.46], "900 K": [-0.34, -0.16, 0.05, 0.45]}, "conductivity_mass_in_electron_masses": {"300 K": [0.38, 0.38, 0.44, 0.67], "600 K": [0.43, 0.44, null, 0.69], "900 K": [null, null, null, null]}, "seebeck_mass_in_electron_masses": {"300 K": [0.63, 0.63, null, 0.7], "600 K": [0.63, 0.63, null, 0.63], "900 K": [0.63, 0.63, 0.63, 0.63]}, "highest_power_factor_over_relaxation_time_1e10_W_per_m_K2_s": {"300 K": null, "600 K": null, "900 K": null}, "doping_at_that_power_factor_per_cm3": {"300 K": null, "600 K": null, "900 K": null}, "seebeck_coefficient_at_that_power_factor_microvolt_per_K": {"300 K": null, "600 K": null, "900 K": null}, "gap_of_these_bands_eV": 1.46}, "structure": {"cell": {"a": 3.755, "c": 32.175}, "sites": [["Ga", "2a", 0, 0, 0], ["Ga", "2a", 0, 0, 0.0756], ["Ga", "2b", "1/3", "2/3", 0.2496], ["Ga", "2b", "1/3", "2/3", 0.3252], ["Se", "2a", 0, 0, 0.2137], ["Se", "2a", 0, 0, 0.3612], ["Se", "2b", "1/3", "2/3", 0.464], ["Se", "2b", "1/3", "2/3", 0.6116]], "relaxed_in": "r²SCAN+rVV10", "starting_structure": "a measured one from the Crystallography Open Database"}, "ground_state": {"method": "r²SCAN+rVV10", "program": "dft", "energy_above_hull_meV_per_atom": 0, "magnetic_order": "none"}, "notes_on_the_results": {"notes": ["The bands have a gap of 1.46 eV, against a gap of 1.48 eV without spin–orbit coupling.", "The sums count the calculated bands' states within 1.2 eV of the band edges, with BoltzTraP2's limit on the Fermi function's argument (fd._FD_XMAX) set to 60. For the second set, our script finds the mean squared velocity at each energy in bins of 0.005 meV, on up to eight randomly shifted k-meshes.", "BoltzTraP2 interpolated the bands from 276 k-points that symmetry leaves distinct, and misses further points near the edges by about 2 meV. The crystal's lattice planes lie up to 32.2 Å apart, so each k-point near a band edge was put on a line of 16 across the zone, at right angles to those planes. As a check, the sums were repeated with lines of half as many, and with a Fourier series that is smoother from one line to the next, each time with other random shifts. That changes the given tables of Seebeck coefficients and conductivities by 5% or less, with a coefficient's size taken as at least 86 μV/K and at most 500. Any that it changes by over 5%, or doesn't give, is null, as is an axis's coefficient wherever its conductivity is. So is any mass or power factor that rests on one, or itself changes by over 10%, or whose best doping isn't settled.", "The undoped values hang on the gap, and the coefficient above all on the assumption that electrons and holes have the same relaxation time. At 900 K they hold only for a perfect crystal, since a real one's defects can outnumber so few carriers. At 300 and 600 K so few carriers cross the gap that they aren't given."]}, "run_times": {"this_property": ["r²SCAN single point, 2 runs (16 atoms): 11 s (36 k-points) and 18 s (200 k-points) on 4 vCPUs (AMD EPYC).", "r²SCAN single point with band energies, 2 runs (16 atoms, 36 k-points): 21 s (bands at 42 k-points) and 29 s (bands at 3 k-points) on 4 vCPUs.", "r²SCAN+SOC single point with band energies, 3 runs (16 atoms, 36 k-points): from 41 s (bands at 28 k-points) to 86 s (bands at 65 k-points) on 16 vCPUs (AMD EPYC), summing to 2.9 min.", "r²SCAN+SOC single point with band energies, 2 runs (16 atoms, 36 k-points): 3.9 min (bands at 95 k-points) and 4.0 min (bands at 96 k-points) on 16 vCPUs (Intel Xeon).", "BoltzTraP2, band interpolation and Boltzmann transport, 3 runs (16 atoms, 26 bands): from 29 s (156 irreducible k-points) to 1.7 min (276 irreducible k-points) on 4 vCPUs (AMD EPYC), summing to 3.7 min.", "Together these used 3.2 vCPU-hours."]}}